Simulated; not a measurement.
{"formula": "Sc2(CO3)3", "space_group": "I2_13", "property": "Seebeck coefficient against doping and temperature", "of": {"carriers": "electrons"}, "method": {"name": "Boltzmann equation at a constant relaxation time, on HSE06's bands with spin–orbit coupling, as our own script fitted them to its levels and r²SCAN's", "program": "The DFT code and BoltzTraP2 26.3.1", "known_error": "In our only tests with gaps over 1 eV in r²SCAN, on three oxides and TiCoSb, whose gaps reach 2.2 eV, it fell short of all 14 measured coefficients, typically by a third."}, "notes": ["BoltzTraP2 interpolated the bands from 32 k-points that symmetry leaves distinct, and misses further points near the edges by about 3 meV.", "Each mass is that of one parabolic band with as many electrons and the same conductivity or Seebeck coefficient.", "While one sign of carrier conducts, the coefficient depends on how the relaxation time changes with energy, and not on its length. The second set of values has scattering in proportion to the density of states, which in doped crystals missed measurements by more, nearly always falling short, and sometimes had the wrong sign.", "Doping only moves the Fermi level in the static crystal's bands, which is crude at 10²¹ per cm³. Phonon drag and polarons are left out, and whether the crystal can be so doped or so heated isn't calculated.", "The remaining notes are on the crystal's structure and ground state.", "The gap in r²SCAN is typically 20 to 30% too narrow, by our tests."], "caution": "Some of these results are doubtful; see the notes after them.", "structure": {"cell": {"a": 8.806}, "sites": [["Sc", "8a", 0.0421, 0.0421, 0.0421], ["C", "12b", 0.3556, 0, 0.25], ["O", "12b", 0.498, 0, 0.25], ["O", "24c", 0.0173, 0.1249, 0.2824]], "relaxed_in": "r²SCAN", "starting_structure": "a guess, made by putting other elements into another crystal's structure, and relaxing or resizing it with learned potentials"}, "values": {"net_doping_per_cm3": [1e+18, 1e+19, 1e+20, 1e+21], "seebeck_coefficient_microvolt_per_K": {"300 K": [-785, -587, -389, -192], "600 K": [-841, -642, -444, -245], "900 K": [-870, -671, -473, -274]}, "seebeck_coefficient_with_scattering_by_density_of_states_microvolt_per_K": {"300 K": [-752, -554, -356, -164], "600 K": [-827, -629, -431, -234], "900 K": [-870, -671, -473, -276]}, "conductivity_over_relaxation_time_1e18_per_ohm_m_s": {"300 K": [0.0036, 0.036, 0.36, 3.2], "600 K": [0.0021, 0.021, 0.21, 1.9], "900 K": [0.0015, 0.015, 0.15, 1.4]}, "fermi_level_above_the_conduction_band_bottom_eV": {"300 K": [-0.19, -0.13, -0.07, 0.0], "600 K": [-0.43, -0.31, -0.19, -0.07], "900 K": [-0.68, -0.5, -0.33, -0.14]}, "conductivity_mass_in_electron_masses": {"300 K": [7.8, 7.8, 7.9, 8.8], "600 K": [14, 14, 14, 14], "900 K": [19, 19, 19, 20]}, "seebeck_mass_in_electron_masses": {"300 K": [9.6, 9.6, 9.5, 9.0], "600 K": [7.4, 7.4, 7.3, 7.0], "900 K": [6.1, 6.1, 6.1, 5.9]}, "highest_power_factor_over_relaxation_time_1e10_W_per_m_K2_s": {"300 K": 12, "600 K": 12, "900 K": 10}, "doping_at_that_power_factor_per_cm3": {"300 K": 1e+21, "600 K": 1e+21, "900 K": 1e+21}, "seebeck_coefficient_at_that_power_factor_microvolt_per_K": {"300 K": -192, "600 K": -245, "900 K": -274}, "gap_of_these_bands_eV": 6.57}, "ground_state": {"method": "r²SCAN", "program": "dft", "energy_above_hull_meV_per_atom": 0, "magnetic_order": "none"}, "notes_on_the_results": {"notes": ["The electrons are so heavy that they may hop rather than move in bands, which the calculation assumes.", "The bands are r²SCAN's, corrected by a fit to HSE06's own levels at 22 k-points. Near the edges the fit misses a point that is left out of it by about 2 meV, on average.", "The bands have a gap of 6.57 eV, against a gap of 5.17 eV in r²SCAN with spin–orbit coupling.", "Within 0.3 eV of their bottom, the conduction bands have minima at Γ (one valley, shared by 3 bands), at H (one valley, shared by 3 bands of one spin, 0.09 eV higher), at P (2 valleys, shared by 2 bands, 0.10 eV higher) and at P (one valley, 0.24 eV higher). Valleys with a barrier of under 15 meV between them count as one. Where the coupling parts the spins, a valley that is named for a point may lie beside it.", "The highest power factor is sought among the dopings of 10¹⁷ to 10²¹ per cm³ that give the coefficient the carriers' own sign, and leave the Fermi level within 0.5 eV of the gap. At 300, 600 and 900 K it is still rising at one of those limits."]}, "run_times": {"this_property": ["r²SCAN+SOC single point with band energies, 4 runs (28 atoms, 3×3×3 k-mesh): from 12 s (bands at 4 k-points) to 52 s (bands at 40 k-points) on 16 vCPUs (Intel Xeon), summing to 2.0 min.", "Gaussian-process model of a hybrid's correction to the bands, 3 runs: 1 to 2 s each on 4 vCPUs (AMD EPYC), summing to 4 s.", "HSE06+SOC single point with band energies, 3 runs (28 atoms, 3×3×3 k-mesh, bands at 6 k-points, light settings): 3.5 to 5.3 min each on 32 vCPUs (Intel Xeon), summing to 12 min.", "BoltzTraP2, band interpolation and Boltzmann transport (28 atoms, 64 bands, 32 irreducible k-points): 10 s on 4 vCPUs (AMD EPYC).", "BoltzTraP2, band interpolation and search for valleys (28 atoms, 64 bands, 32 irreducible k-points): 3 s on 4 vCPUs (AMD EPYC).", "Together these used 7.2 vCPU-hours."]}}